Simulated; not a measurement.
{"formula": "Rb4In2S5", "space_group": "P-1", "property": "spin–orbit splittings at the band edges", "method": {"name": "r²SCAN with spin–orbit coupling", "program": "dft", "known_error": "In our tests on 11 semiconductors with no atom heavier than tellurium, r²SCAN's split-off energies were typically 5% under the measured ones (in Carrier and Wei, arXiv:cond-mat/0403409), while its gaps are usually too narrow, and its spin splittings have had only one test against measurement (Sakano et al., arXiv:1205.3005)."}, "notes": ["The bands, and so the gap, were made self-consistent with spin–orbit coupling, with no atom moved.", "The crystal has an inversion, which with time reversal keeps every level twofold, so no band's spins are split.", "The remaining notes are on the crystal's structure and ground state.", "The gap in r²SCAN+rVV10 is typically 20 to 30% too narrow, by our tests."], "structure": {"cell": {"a": 7.529, "b": 9.31, "c": 10.845, "alpha": 73, "beta": 70.46, "gamma": 85.87}, "sites": [["Rb", "2i", 0.0059, 0.2891, 0.4136], ["Rb", "2i", 0.0399, 0.6845, 0.0479], ["Rb", "2i", 0.27, 0.9716, 0.1616], ["Rb", "2i", 0.3813, 0.3204, 0.5887], ["In", "2i", 0.3761, 0.9078, 0.6714], ["In", "2i", 0.4698, 0.5041, 0.159], ["S", "2i", 0.2279, 0.0221, 0.8498], ["S", "2i", 0.2397, 0.6102, 0.3197], ["S", "2i", 0.2847, 0.0196, 0.4588], ["S", "2i", 0.3002, 0.6319, 0.7325], ["S", "2i", 0.3251, 0.3407, 0.0694]], "relaxed_in": "r²SCAN+rVV10", "starting_structure": "a calculated one from the Materials Project"}, "values": {"r²SCAN_gap_without_the_coupling_eV": 2.61, "r²SCAN_gap_with_the_coupling_eV": 2.61, "valence_top_at": "Γ", "conduction_bottom_at": "Γ", "valence_spin_splitting_meV": 0, "valence_spin_splitting_coefficient_α_eV_Å": 0, "conduction_spin_splitting_meV": 0, "conduction_spin_splitting_coefficient_α_eV_Å": 0}, "ground_state": {"method": "r²SCAN+rVV10", "program": "dft", "energy_above_hull_meV_per_atom": 1, "magnetic_order": "none"}, "notes_on_the_results": {"notes": ["Without the coupling, neither edge is a threefold level that lies clear of the other bands, so no split-off energy is given."]}, "run_times": {"this_property": ["r²SCAN single point (22 atoms, 18 k-points): 23 s on 4 vCPUs (AMD EPYC).", "r²SCAN single point (22 atoms, 60 k-points): 22 s on 16 vCPUs (AMD EPYC).", "r²SCAN single point with band energies, 2 runs (22 atoms, 18 k-points): 10 s (bands at 7 k-points) and 22 s (bands at 76 k-points) on 16 vCPUs (AMD EPYC).", "r²SCAN+SOC single point with band energies (22 atoms, 18 k-points, with a search for the band edges over many further k-points): 40 s on 16 vCPUs (AMD EPYC).", "Together these used 27 vCPU-minutes."]}}